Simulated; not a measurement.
{"formula": "Ti3O3N2", "space_group": "Cmcm", "property": "effective masses", "method": {"name": "r²SCAN without spin–orbit coupling or phonons, as the bare bands' conductivity masses, averaged over each edge's carriers at 300 K", "program": "The DFT code and BoltzTraP2 26.3.1", "known_error": "In our tests against HSE06 with spin–orbit coupling, r²SCAN's mean masses were 8% off for the electrons of 12 semiconductors and 13% off for the holes of nine, which were mostly too light."}, "notes": ["A carrier's mass is the harmonic mean over directions.", "The distance to the next band is the least at one k-point, among the states within 0.1 eV of the edge.", "Coordinates of k are in the reciprocal axes of the conventional cell.", "The remaining notes are on the crystal's structure and ground state.", "The gap in r²SCAN is typically 20 to 30% too narrow, by our tests."], "structure": {"cell": {"a": 3.813, "b": 9.749, "c": 9.833}, "sites": [["Ti", "4c", 0, 0.1992, 0.25], ["Ti", "8f", 0, 0.1433, 0.5528], ["O", "4c", 0, 0.7511, 0.25], ["O", "8f", 0, 0.0449, 0.118], ["N", "8f", 0, 0.3071, 0.0772]], "relaxed_in": "r²SCAN", "starting_structure": "a calculated one from the Materials Project"}, "values": {"electron_mass_mₑ": 1.1, "electron_masses_by_direction_mₑ": {"along a": 0.5, "along c": 2.8, "along b": 3.7}, "electron_density_of_states_mass_mₑ": 1.6, "effective_density_of_conduction_states_at_300_K_per_cm3": 5.2e+19, "conduction_bottom_at": "zone-boundary point k = (0, 1, 0)", "distance_to_the_next_conduction_band_eV": 0.05, "hole_mass_mₑ": 0.96, "hole_masses_by_direction_mₑ": {"along c": 0.78, "along a": 0.79, "along b": 1.7}, "hole_density_of_states_mass_mₑ": 0.95, "effective_density_of_valence_states_at_300_K_per_cm3": 2.3e+19, "valence_top_at": "Γ", "distance_to_the_next_valence_band_eV": 0.35}, "ground_state": {"method": "r²SCAN", "program": "dft", "energy_above_hull_meV_per_atom": 14, "magnetic_order": "none"}, "run_times": {"this_property": ["r²SCAN single point with band energies (16 atoms, 48 k-points, bands at 68 k-points): 11 s on 4 vCPUs (AMD EPYC).", "r²SCAN single point with band energies, 3 runs (16 atoms, 48 k-points): from 7 s (bands at 208 k-points) to 9 s (bands at 320 k-points) on 16 vCPUs (AMD EPYC), summing to 23 s.", "r²SCAN single point with band energies (16 atoms, 48 k-points, bands at 320 k-points): 5 s on one H100 GPU.", "BoltzTraP2, band interpolation and Boltzmann transport (16 atoms, 4 bands, 492 irreducible k-points): 5 s on 4 vCPUs (Intel Xeon).", "Together these used 7.2 vCPU-minutes and 5 s of an H100."]}}